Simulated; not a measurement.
{"formula": "CsTlGeI4", "space_group": "I4mm", "property": "orbital make-up of the electronic states", "method": {"name": "r²SCAN+rVV10, with Löwdin's projections of the states", "program": "our DFT code", "known_error": "In our tests on 61 crystals, our DFT code and VASP agreed within 0.05 eV on a centre and 1 point on a share nine times in ten, but another choice of orbitals often changes a share by 10 to 60% of itself, and typically moves a centre by 0.1 eV, or by 0.3 for an early metal's d and 0.7 for a metal's p."}, "notes": ["Our DFT code projects the states on free atoms' orbitals, made orthogonal by Löwdin's method, and our own script averages over energy, so counts and shares are approximate.", "A shell's centre is the mean energy of the middle 80% of its filled states, over all its element's atoms, and its marks are the means around their 10% and 90% points. Its count includes its share of the bonds, so a formally empty shell has one too.", "Energies are from the valence-band top, and states are counted down to −17 eV. A shell may have gaps between its marks, so its centre is a mean and needn't be a level. Weight in a distant band can pull a mark far out, and the centre too.", "The shares of the highest filled and the lowest empty state are means over any states that are degenerate with them. Those within 0.3 eV can differ, since a flatter band nearby can outweigh that state.", "The rest of the states lies in shells that aren't named, such as most elements' outer s, or in no orbital, as between the atoms. Most metals' empty p shells aren't projected on, so their neighbours' counts and shares take in part of that weight.", "The empty d shell of Cs isn't projected on, so the other atoms' shares take in part of that weight.", "These states are calculated without spin–orbit coupling, which would split Cs 5p, I 5p and Tl 6p.", "The remaining notes are on the crystal's structure and ground state.", "Without spin–orbit coupling, the gap in r²SCAN+rVV10 of a halide of Tl or Pb is typically about 10% too narrow.", "With spin–orbit coupling a gap in r²SCAN+rVV10 is usually too narrow, so it needn't be nearer the real one than the gap without."], "structure": {"cell": {"a": 5.776, "c": 18.214}, "sites": [["Cs", "2a", 0, 0, 0], ["Tl", "2a", 0, 0, 0.2788], ["Ge", "2a", 0, 0, 0.6461], ["I", "2a", 0, 0, 0.4639], ["I", "2a", 0, 0, 0.8004], ["I", "4b", 0, 0.5, 0.1437]], "relaxed_in": "r²SCAN+rVV10", "starting_structure": "a calculated one from the Alexandria database"}, "values": {"filled_shells": {"Cs 5p": {"electrons_per_atom": 6.0, "centre_eV": -8.36, "lower_mark_eV": -8.5, "upper_mark_eV": -8.3}, "Tl 6s": {"electrons_per_atom": 2.0, "centre_eV": -5.28, "lower_mark_eV": -5.6, "upper_mark_eV": -2.4}, "Tl 6p": {"electrons_per_atom": 0.8, "centre_eV": null, "lower_mark_eV": null, "upper_mark_eV": -1.6}, "Ge 4s": {"electrons_per_atom": 1.9, "centre_eV": -7.22, "lower_mark_eV": -11.3, "upper_mark_eV": -1.1}, "Ge 4p": {"electrons_per_atom": 2.0, "centre_eV": null, "lower_mark_eV": null, "upper_mark_eV": -2.0}, "I 5p": {"electrons_per_atom": 5.3, "centre_eV": -2.25, "lower_mark_eV": -4.4, "upper_mark_eV": -1.4}}, "shares_within_0.3_eV_of_the_valence_band_top_percent": {"I 5p": 59, "Ge 4s": 30, "Ge 4p": 7, "Tl 6p": 1, "the rest": 3}, "shares_within_0.3_eV_of_the_conduction_band_bottom_percent": {"Ge 4p": 78, "I 5p": 5, "Tl 6p": 3, "the rest": 13}, "shares_of_the_highest_filled_state_percent": {"I 5p": 63, "Ge 4s": 33, "Ge 4p": 1, "Tl 6p": 1, "the rest": 2}, "shares_of_the_lowest_empty_state_percent": {"Ge 4p": 81, "Tl 6p": 3, "I 5p": 2, "the rest": 14}}, "ground_state": {"method": "r²SCAN+rVV10", "program": "our DFT code", "energy_above_hull_meV_per_atom": 58, "magnetic_order": "none"}, "notes_on_the_results": {"notes": ["Part of Tl 6p lies far down, among the s bands, which pull its lower mark down to −12.8 eV, and can pull its centre too, which comes out at −3.78 eV, so neither is given as a value.", "Part of Ge 4p lies far down, among the s bands, which pull its lower mark down to −12.6 eV, and can pull its centre too, which comes out at −4.72 eV, so neither is given as a value.", "The highest energy at which Cs 5p holds most of the states is −8.26 eV, with no empty range between that and the next filled states."]}, "run_times": {"this_property": ["Our DFT code, r²SCAN+rVV10 single point with density of states (7 atoms, 5×5×5 k-mesh, 10×10×10 k-mesh for the density of states): 37 s on 16 vCPUs (Intel Xeon)."]}}